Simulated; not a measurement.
{"formula": "Hg3O2F2", "space_group": "P2_1/c", "property": "Bader charges", "method": {"name": "r²SCAN, with Bader's analysis of the density", "program": "our DFT code", "known_error": "In our tests on over 100 crystals, our DFT code's and VASP's mean charges of an element differed by 0.01 e in the median, and by about 0.3 e at most, in perchlorates, where our DFT code's match a calculation with all the electrons."}, "notes": ["A Bader charge is not an oxidation state: in a salt it's usually smaller, and in an alloy it also counts how the atoms share the space.", "Our own script averages the atoms' charges, and gives any maximum of the density on a bond between two like atoms of a non-metal or metalloid to those atoms.", "The values leave out spin–orbit coupling."], "structure": {"cell": {"a": 5.791, "b": 6.999, "c": 6.377, "beta": 118.42}, "sites": [["Hg", "2a", 0, 0, 0], ["Hg", "4e", 0.3624, 0.0882, 0.6936], ["O", "4e", 0.3498, 0.1257, 0.0755], ["F", "4e", 0.1283, 0.6513, 0.9287]], "relaxed_in": "r²SCAN", "starting_structure": "a calculated one from the Open Quantum Materials Database"}, "values": {"mean_charges_e": {"Hg": 1.11, "O": -0.93, "F": -0.73}, "mean_basin_volumes_Å3": {"Hg": 20.1, "O": 12.1, "F": 14.5}}, "ground_state": {"method": "r²SCAN", "program": "our DFT code", "energy_above_hull_meV_per_atom": 30, "magnetic_order": "none"}, "notes_on_the_results": {"notes": ["The remaining notes are on the crystal's structure and ground state.", "At its size, the gap in r²SCAN is typically 20 to 40% too narrow, by our tests, and can be under half the real one."]}, "run_times": {"this_property": ["Our DFT code, r²SCAN single point with Bader charges (14 atoms, 180 k-points): 52 s on 4 vCPUs (Intel Xeon)."]}}